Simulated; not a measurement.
{"formula": "Ba5BiSbO2", "space_group": "P4/mmm", "property": "relaxed structure and formation energy", "method": {"name": "r²SCAN+rVV10", "program": "dft", "known_error": "On compounds with a large volume per atom in our tests, it missed measured formation enthalpies by 0.06 eV per atom and volumes by 1.7% on average. Its competing phases and elements may have used one too. Put on one zero, their energies agreed within 0.13 meV per atom in nine of ten, but about one magnetic run in fifty ended in another state."}, "notes": ["A learned potential took the relaxation's first steps, and DFT finished it. No distortion of lower symmetry was looked for, except any that an order of spins or orbitals brings, so the crystal may be unstable against one.", "The values with spin–orbit coupling rest on a further run, with no atom moved. All the others leave it out.", "The hull is built from a list of measured and predicted phases of these elements, in the same method. Most of those were relaxed by a learned potential and then loosely by DFT, which in a few left the potential's cell as it was.", "Without spin–orbit coupling, which lowers free atoms of Tl, Pb, Bi and Po, the cohesive energy is too high.", "A label such as Ba1 counts that element's sites, in the structure's order.", "The formation energy is relative to bcc Ba, rhombohedral Bi, rhombohedral Sb and O₂ molecules.", "Our list of phases has no other structure of this formula, so none was compared.", "Its two gaps alone don't show whether spin–orbit coupling has inverted the bands.", "Without spin–orbit coupling, the gap in r²SCAN+rVV10 of a compound of Pb, Bi or Po can be far wider than the real one, as it is in PbTe and Bi₂Te₃.", "With spin–orbit coupling a gap in r²SCAN+rVV10 is usually too narrow, unless the bands are inverted, so it needn't be nearer the real one than the gap without."], "caution": "Some of these results are doubtful; see the notes after them.", "structure": {"cell": {"a": 5.344, "c": 10.566}, "sites": [["Ba", "1a", 0, 0, 0], ["Ba", "4i", 0, 0.5, 0.2788], ["Bi", "1d", 0.5, 0.5, 0.5], ["Sb", "1c", 0.5, 0.5, 0], ["O", "2g", 0, 0, 0.2408]], "relaxed_in": "r²SCAN+rVV10", "before_relaxation": {"source": "a calculated one from the Alexandria database", "space_group": "P4/mmm", "cell": {"a": 5.436, "c": 10.725}, "sites": [["Ba", "1a", 0, 0, 0], ["Ba", "4i", 0, 0.5, 0.2801], ["Bi", "1d", 0.5, 0.5, 0.5], ["Sb", "1c", 0.5, 0.5, 0], ["O", "2g", 0, 0, 0.2419]]}}, "values": {"formation_energy_eV_per_atom": -1.955, "energy_above_hull_meV_per_atom": 54, "cohesive_energy_eV_per_atom": 4.42, "band_gap_eV": 0.57, "gap_is_direct": true, "least_direct_gap_eV": 0.57, "density_g_per_cm3": 5.77, "volume_Å3_per_atom": 33.53, "magnetic_order": "none", "formation_energy_with_spin_orbit_eV_per_atom": -1.952, "band_gap_with_spin_orbit_eV": 0.3, "least_direct_gap_with_spin_orbit_eV": 0.3, "dimensions_of_bonding": 3, "is_polar": false, "nearest_neighbours_Å": {"Ba–O": 2.54, "Ba–Bi": 3.55, "Ba–Sb": 3.78}, "neighbours": {"Ba1": "2 O at 2.54 Å (180° apart) and 4 Sb at 3.78 Å", "Ba2": "2 O at 2.70 Å (163° apart), 2 Bi at 3.55 Å, 6 Ba (4 at 3.78 and 2 at 3.98 Å) and 2 Sb at 3.98 Å", "Bi": "8 Ba at 3.55 Å [distorted cube]", "Sb": "12 Ba (4 at 3.78 and 8 at 3.98 Å)", "O": "5 Ba (1 at 2.54 and 4 at 2.70 Å) [OBa₅ square pyramid]"}, "lowest_mixture_of_other_formulas": [{"formula": "Ba4BiSbO", "space_group": "I4mm", "share_of_atoms": 0.778, "formation_energy_eV_per_atom": -1.774, "structure_is_from": "OQMD"}, {"formula": "BaO", "space_group": "Fm-3m", "share_of_atoms": 0.222, "formation_energy_eV_per_atom": -2.831, "structure_is_from": "the Materials Project"}], "energy_above_that_mixture_meV_per_atom": 54}, "notes_on_the_results": {"notes": ["With a gap as narrow as this crystal's, r²SCAN+rVV10 can put the wrong valley lowest, as it does in Ge.", "No moments survive from a start with parallel spins.", "The band gap is direct, at Γ."]}, "run_times": {"relaxation_and_ground_state": ["The learned potential PET-MAD, first guess at the structure, which DFT may not use (9 atoms): 18 s on 4 vCPUs (AMD EPYC).", "r²SCAN+rVV10 single point, 3 runs (9 atoms): from 10 s (75 k-points) to 14 s (128 k-points) on 4 vCPUs (AMD EPYC), summing to 37 s.", "r²SCAN+rVV10 relaxation (9 atoms, 64 k-points, 5 steps): 22 s on 4 vCPUs (AMD EPYC).", "r²SCAN+rVV10 single point with band energies (9 atoms, 64 k-points, bands at 63 k-points): 7 s on 16 vCPUs (AMD EPYC).", "r²SCAN+rVV10 single point with band energies (9 atoms, 64 k-points, bands at 3 k-points): 12 s on 4 vCPUs (AMD EPYC).", "r²SCAN+rVV10+SOC single point with band energies, 2 runs (9 atoms, 75 k-points): 12 s (bands at 9 k-points) and 13 s (with a search for the band edges over many further k-points) on 16 vCPUs (AMD EPYC).", "Together these used 14 vCPU-minutes."]}}